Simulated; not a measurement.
{"formula": "CuNiCrO4", "space_group": "Imma", "property": "band gap", "method": {"name": "HSE06, without phonons or spin–orbit coupling", "program": "dft", "known_error": "In our tests HSE06 and r²SCAN disagreed on which magnets are half-metals, as on Co₂MnSi and Co₂FeSi, and we have no test of one spin's gap against measurement."}, "notes": ["HSE06 exaggerates a metal's splitting of the spins, and can make a half-metal of one that really has no such gap, or no moments.", "The calculation keeps the crystal's symmetry, so it could miss a gap that needs orbitals or charges to order, or atoms to pair.", "The remaining notes are on the crystal's structure and ground state.", "r²SCAN binds monovalent Cu in oxides too weakly against divalent Cu and the metal, by about 0.1 eV for each Cu atom in our test against measurement. So it makes Cu₂O unstable against CuO and Cu, though the real one is stable.", "r²SCAN+U can choose the wrong magnetic order, or give one to a crystal that really has none."], "caution": "The crystal's structure or ground state is in some doubt; see the notes after the results.", "structure": {"cell": {"a": 5.825, "b": 5.915, "c": 8.108}, "sites": [["Cu", "4e", 0, 0.25, 0.6261], ["Ni", "4a", 0, 0, 0], ["Cr", "4c", 0.25, 0.25, 0.25], ["O", "8h", 0, 0.0292, 0.2518], ["O", "8i", 0.2267, 0.25, 0.0109]], "relaxed_in": "r²SCAN+U (U = 2.4 eV on Ni and 1 eV on Cr)", "starting_structure": "a calculated one from the Alexandria database"}, "values": {"band_gap_eV": 0.0, "gap_of_one_spin_eV": 4.22, "sizes_of_the_largest_moments_within_atomic_spheres_μB": {"Cr": 2.32, "Ni": 1.25, "Cu": 0.76, "O": 0.16}}, "ground_state": {"method": "r²SCAN+U", "program": "dft", "energy_above_hull_meV_per_atom": 27, "band_gap_eV": 0.0, "magnetic_order": "ferrimagnetic"}, "notes_on_the_results": {"notes": ["The bands touch, cross or nearly do, so any gap is under 0.05 eV.", "The band edges aren't followed once the gap has closed, so how far the bands overlap or have crossed is unknown.", "It is a half-metal in HSE06: the minority spin has a gap of 4.22 eV, with the Fermi level about 1.3 eV above the gap's lower edge.", "In r²SCAN+U it is a half-metal too.", "The remaining notes are on the crystal's structure and ground state.", "The crystal comes out as a metal with its U, which suits insulators: a U favours moments, and an order of charges or orbitals that would open a gap can be missed."]}, "run_times": {"this_property": ["HSE06 single point with band energies, 2 runs (14 atoms, 5×5×5 k-mesh, bands at 12 k-points, spin-polarised): 61 s to 3.0 min each on 16 vCPUs.", "PBEsol+U single point, 6 runs (14 atoms, 16 k-points, spin-polarised): 6 to 9 s each on 4 vCPUs (Intel Xeon), summing to 47 s.", "PBEsol+U search for the lowest filling of the orbitals (14 atoms, 16 k-points, spin-polarised, light settings): 15 s on 4 vCPUs (Intel Xeon).", "Together these used 69 vCPU-minutes."]}}